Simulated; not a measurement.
{"formula": "HfZrP2", "space_group": "P-3m1", "property": "optical response and colour of a metal", "method": {"name": "r²SCAN", "program": "dft", "known_error": "In our tests on 21 metals, its reflectance near 633 nm missed the measured one by 4 percentage points in the median, but by 19 to 28 in copper, TiN and AuAl₂, and in an earlier test by 38 in VN."}, "notes": ["The spectrum is that of independent particles, without local fields or spin–orbit coupling. The free electrons' damping isn't calculated, but taken as 0.1 eV. The transitions between bands are smeared by 0.1 eV, and their lifetimes, which would smooth peaks and dips, are left out.", "A reflectance is a flat surface's at normal incidence, and the colour is that of its mirror reflection in daylight. They and ε are means over polarisations. The film is free-standing and has that mean ε, and the sunlight is AM1.5G. The sphere is far smaller than the wavelength, and a value for a range is a mean over photon energy.", "The lowest plasmon is taken as the first energy at which ε₁ rises through zero with an ε₂ under 2, or under 5 if that zero is sharp. The strongest peak of energy loss can lie far higher. Over 8 eV ε₁ often grazes zero, so the plasmon can be many eV wide, and another zero could have counted. Its energy hasn't been tested against measurement."], "structure": {"cell": {"a": 3.687, "c": 12.459}, "sites": [["Hf", "2d", "1/3", "2/3", 0.1155], ["Zr", "2d", "1/3", "2/3", 0.3832], ["P", "1a", 0, 0, 0], ["P", "1b", 0, 0, 0.5], ["P", "2d", "1/3", "2/3", 0.7538]], "relaxed_in": "r²SCAN", "starting_structure": "a calculated one from the Open Quantum Materials Database"}, "values": {"unscreened_plasma_energy_of_free_electrons_eV": 3.27, "least_unscreened_plasma_energy_over_polarisations_eV": 2.44, "polarisation_of_plasmon_and_onset": "across c", "lowest_plasmon_eV": 19.11, "interband_onset_eV": null, "reflectance_percent": {"450 nm": 41, "550 nm": 52, "633 nm": 54, "650 nm": 54}, "permittivity_at_633_nm": {"ε1": -2.5, "ε2": 20}, "interband_ε2": {"0.5 eV": 47, "0.75 eV": 39, "1 eV": 33, "1.25 eV": 31, "1.5 eV": 26, "2 eV": 19, "3 eV": 9.2, "5 eV": 9.6}, "plasmonic_quality_−ε1/ε2_at_633_nm": 0.13, "colour_CIELAB": {"L*": 77, "a*": -2, "b*": 11, "C*": 11}, "sunlight_absorbed_by_an_opaque_piece_percent": 45, "daylight_through_a_10_nm_film_percent": 27, "width_of_hyperbolic_range_eV": 0.0, "absorption_of_a_small_sphere_in_water_um2_per_um3": {"400 to 700 nm": 18, "700 to 1350 nm": 5.2}, "mean_interband_ε2_from_800_to_2500_nm": 34}, "ground_state": {"method": "r²SCAN", "program": "dft", "energy_above_hull_meV_per_atom": 0, "magnetic_order": "none"}, "notes_on_the_results": {"notes": ["The free electrons' plasma energy is 3.27 eV (3.6 across c and 2.4 along c). The plasmon is given for light polarised across c, where the crystal conducts best. That polarisation's ε₁ first rises through zero at 2.00 eV, but with an ε₂ of 14 that is too damped to count as a plasmon. The lowest zero that is sharp, or has little loss, is the plasmon at 19.11 eV.", "Up to 8 eV, the mean ε₂ of the transitions between bands has a local peak of 11 at 3.4 eV. For light polarised across c, the ε₂ of the transitions between bands is already over 1 at 0.3 eV, the lowest energy that is looked at, so no onset is given. A clear window, in which it stays under 1 just above the plasmon, is looked for only where the plasmon lies under 5 eV.", "At 633 nm, by axis, ε is −0.40 + 14i across c and −6.6 + 32i along c. Depending on the polarisation, it reflects 48% across c and 65% along c, a contrast of 17 points.", "The absorption of a small sphere of it in water has no strong, clear peak between 0.5 and 5 eV, but rises to 49 μm² per μm³ by 5 eV. The sphere's plasmon needs ε₁ near −3.5 and a small ε₂.", "From 0.37 eV to 1.79 eV, ε₁ is negative for one polarisation and positive for another, and that is the widest of several such stretches. But to count as hyperbolic it has to be larger in size than ε₂ in both, and no such range is 0.05 eV wide. Within that stretch it comes nearest at 1.56 eV, where ε is −6.9 + 20i across c and 14 + 35i along c."]}, "run_times": {"this_property": ["r²SCAN single point with independent-particle optics (8 atoms, 576 k-points, 115 bands, k·p interpolation between the k-points): 85 s on 4 vCPUs (Intel Xeon)."]}}